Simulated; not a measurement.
{"formula": "Y3Ru4Si12", "space_group": "Cmce", "property": "phonon-limited electrical resistivity", "method": {"name": "Harmonic phonons and their coupling to the electrons by linear response in PBEsol, without spin–orbit coupling, and then the Boltzmann equation, whose result our own script scales to the converged plasma energy", "program": "dft", "known_error": "In our tests on 16 compounds, which were without spin–orbit coupling, it gave 0.45 to 1.6 times the measured resistivities, and typically 0.75 times."}, "notes": ["The mesh of phonons stands for a supercell 11 Å wide. The electrons' smearing of 0.4 eV, with which the phonons were calculated, can hide a weak charge-density wave. For the sums over the Fermi surface, the phonons and their coupling were interpolated onto a much denser mesh.", "The resistivity that is given without an axis is the inverse of the conductivity's mean over directions, the mean free path is a mean too, and the plasma energy a root mean square.", "In our tests on 19 superconductors, which were without spin–orbit coupling, λ in PBEsol missed the value inferred from experiment by a factor of 1.4 on average.", "It's in PBEsol since the DFT code's linear response in r²SCAN, as we've set it up, could have outlasted the time that we give a run."], "caution": "Some of these results are doubtful; see the notes after them.", "structure": {"cell": {"a": 18.462, "b": 8.107, "c": 8.111}, "sites": [["Y", "4a", 0, 0, 0], ["Y", "8e", 0.25, 0.2467, 0.25], ["Ru", "8d", 0.1689, 0, 0], ["Ru", "8f", 0, 0.127, 0.6273], ["Si", "8d", 0.2944, 0, 0], ["Si", "8f", 0, 0.1661, 0.3342], ["Si", "16g", 0.1171, 0.004, 0.7271], ["Si", "16g", 0.1171, 0.2271, 0.5053]], "relaxed_in": "r²SCAN", "starting_structure": "a calculated one from the Materials Project"}, "values": {"resistivity_300K_microohm_cm": 120, "resistivity_by_axis_300K_microohm_cm": {"a": 150, "b": 110, "c": 120}, "resistivity_rise_300K_percent_per_K": 0.39, "resistivity_77K_microohm_cm": 14, "resistivity_of_8nm_wire_along_best_of_three_axes_300K_microohm_cm": 170, "current_weighted_mean_free_path_300K_nm": 4.1, "drude_lifetime_300K_fs": 11, "electronic_thermal_conductivity_by_wiedemann_franz_300K_W_per_m_K": 5.9, "plasma_energy_eV": 1.9, "plasma_energy_by_axis_eV": {"a": 1.8, "b": 2.0, "c": 2.0}, "root_mean_square_fermi_speed_1e6_m_per_s": 0.31, "states_of_both_spins_at_fermi_level_per_eV_per_atom": 0.23, "electron_phonon_coupling_lambda": 0.49, "transport_electron_phonon_coupling": 0.49, "phonon_energy_below_which_half_of_the_transport_coupling_lies_meV": 22, "phonon_energy_below_which_half_of_the_resistivity_at_77K_lies_meV": 19}, "ground_state": {"method": "r²SCAN", "program": "dft", "energy_above_hull_meV_per_atom": 6, "magnetic_order": "none"}, "notes_on_the_results": {"notes": ["The values aren't for the structure given, but for the one to which it relaxes again in PBEsol, where its volume is 1.5% smaller.", "The density of states is averaged over much less than 0.1 eV, and a mean over that range differs from it.", "In μΩ cm, the resistivity is 1207 times the transport coupling, λ_tr, over the square of the plasma energy in eV, times 0.92 for how fully 300 K excites the phonons, and times 0.86 for the rest: the current favours the states that scatter least, and the bands change within kT of the Fermi level. The rise with temperature and the value at 77 K are by Ziman's formula, which at 77 K lay 10 to 80% above the full Boltzmann equation in our tests.", "The wire is a square one along b, the best of three directions at right angles, whose walls scatter every electron diffusely. Wires in other directions may differ: in our two tests on cubic metals, they gave up to 7% more in NiAl, and about twice as much in ReO₃.", "The mean free path isn't scaled to the converged plasma energy, and its convergence with the mesh for the Fermi surface wasn't checked. With an eighth of the points on the mesh for the Fermi surface, the resistivity comes out within 1%, and the wire's differs by under 1%. The density of states on the mesh for the Fermi surface is 9% above the converged one, so λ is probably about as much too high. The figure that is given for the states at the Fermi level is the converged one, and not the mesh's. The phonons' own mesh wasn't refined. At q = (0, 0, 0.5), q = (0.5, 0.5, 0) and q = (1, 0, 0.5) in the reciprocal axes of the cell that is given, where a distortion would double the primitive cell, the phonons are merely interpolated, so an instability there could be missed."]}, "run_times": {"this_property": ["PBEsol single point (38 atoms, 3×3×3 k-mesh): 16 s on 4 vCPUs (Intel Xeon).", "PBEsol single point (38 atoms, 144 k-points): 38 s on 16 vCPUs (Intel Xeon).", "PBEsol relaxation (38 atoms, 72 k-points, 5 steps): 34 s on 16 vCPUs (Intel Xeon).", "PBEsol DFPT electron–phonon coupling with its ground state, Boltzmann resistivity and Eliashberg equations (38 atoms, 108 k-points, 4-point q-mesh, 2,048-point fine k- and q-mesh): 9.3 h on 60 vCPUs (Intel Xeon).", "Together these used 556 vCPU-hours."]}}